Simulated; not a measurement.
{"formula": "K2LaTa5O15", "space_group": "P4/mbm", "property": "refractive index and optical absorption", "method": {"name": "r²SCAN by independent particles, moved to HSE06's gap, without excitons, local fields, phonons or spin–orbit coupling", "program": "dft", "known_error": "In our tests on 54 crystals with direct gaps over 1.2 eV, it missed the refractive index measured below the gap by 3% on average, while Abbe numbers were about a quarter too high, and absorption near the edge was often only half the measured."}, "notes": ["r²SCAN misplaces the f levels of La, so the transitions from or to them are unreliable.", "The onsets share the error of HSE06's gap. In our tests on 35 oxides of early transition metals to which it gave over 4 eV, HSE06's gap was always wider than the measured one, mostly an edge of absorption, by 1.0 eV on average.", "Coordinates of k are in the reciprocal axes of the conventional cell.", "The remaining notes are on the crystal's structure and ground state.", "In a wide-gap oxide of Ti, V, Nb, Ta, Mo or W, the gap in r²SCAN is typically 0 to 15% below the measured edge of absorption, by our tests."], "structure": {"cell": {"a": 12.606, "c": 3.921}, "sites": [["K", "4g", 0.1696, 0.6696, 0], ["La", "2a", 0, 0, 0], ["Ta", "2c", 0, 0.5, 0.5], ["Ta", "8j", 0.0765, 0.2144, 0.5], ["O", "2d", 0, 0.5, 0], ["O", "4h", 0.2838, 0.7838, 0.5], ["O", "8i", 0.0776, 0.1947, 0], ["O", "8j", 0.0019, 0.6571, 0.5], ["O", "8j", 0.0615, 0.8667, 0.5]], "relaxed_in": "r²SCAN", "starting_structure": "a calculated one from the Materials Project"}, "values": {"refractive_index_at_long_wavelengths": 2.08, "electronic_permittivity": 4.31, "refractive_index_at_589_nm": 2.13, "refractive_index_at_589_nm_by_polarisation": {"across c": 2.12, "along c": 2.15}, "birefringence_at_long_wavelengths": 0.022, "birefringence_at_589_nm": 0.028, "abbe_number": 27, "onset_of_direct_absorption_at_1_per_μm_eV": 4.68, "onset_above_band_gap_eV": 0.61, "onset_of_direct_absorption_at_10_per_μm_eV": 4.97, "direct_absorption_at_589_nm_per_μm": 0, "efficiency_of_an_ideal_solar_cell_0.5_μm_thick_by_direct_absorption_percent": 0.0}, "ground_state": {"method": "r²SCAN", "program": "dft", "energy_above_hull_meV_per_atom": 0, "magnetic_order": "none"}, "notes_on_the_results": {"notes": ["Every transition is moved up by 1.01 eV, which makes the least direct gap 4.49 eV, as in HSE06. The band gap in HSE06 is 4.07 eV, and without phonons nothing is absorbed between the two.", "The transition across r²SCAN's least direct gap, at a point near k = (0.33, 0.28, 0), is forbidden or nearly so: its Kane energy 2|p|²/m is under 0.01 eV. The first transition at that point whose mean Kane energy is 1 eV or more lies 0.25 eV higher.", "The polarisations' onsets lie close together: their spread, from where one reaches 1 per μm to where all do, is 0.06 eV.", "Up to 11 eV, the mean ε₂, smoothed by 0.1 eV, has a peak of 7.4 at 6.8 eV."]}, "run_times": {"this_property": ["HSE06 single point with band energies (46 atoms, 12 k-points, bands at 8 k-points): 48 s on 16 vCPUs (AMD EPYC).", "r²SCAN single point with independent-particle optics (46 atoms, 32 k-points, 393 bands, k·p interpolation between the k-points): 4.7 min on 4 vCPUs (AMD EPYC).", "r²SCAN single point with independent-particle optics (46 atoms, 32 k-points, 1 k-point for the optics, 145 empty bands): 86 s on 4 vCPUs (AMD EPYC).", "Together these used 37 vCPU-minutes."]}}